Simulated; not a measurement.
{"formula": "In2AlN3", "space_group": "Cmc2_1", "property": "point defect", "of": {"defect": "N on In's site"}, "method": {"name": "r²SCAN supercell at one k-point, searched from several starting structures in PBEsol, corrected for its size, and set against HSE06's band edges", "program": "VASP 6.6.1, with our DFT code for the band edges and the permittivity, and pydefect 0.10.1 for the correction", "known_error": "This sort of defect wasn't checked systematically, but donors' levels deeper than 0.1 eV were 0.4 eV from measured ones on average, and anion vacancies' 0.6 eV; formation energies were 0.5 eV off for Schottky and Frenkel pairs, nearly all in halides, and a like calculation of neutral oxygen vacancies was 0.8 eV off."}, "notes": ["Charges from +2 to −2 were calculated, in a supercell of 72 atoms whose images lie 10.2 Å apart. There, at one mean-value k-point, away from Γ, VASP relaxed 21 defect structures with PBEsol, and then, with r²SCAN, the best at each charge that the defect held. A relaxation stops, often at its first step in the second functional, once it is predicted to gain under 4 meV more in the first or 8 meV in the second, and that gain is counted. One that runs out of steps may have up to 50 meV left. The size correction (after Kumagai and Oba) uses a static permittivity of 10.5 to 12.1 by axis.", "Only the nearest neighbours are listed, so longer bonds may be left out.", "The remaining notes are on the crystal's structure and ground state.", "The gap in r²SCAN is typically 20 to 30% too narrow, by our tests."], "caution": "Some of these results are doubtful; see the notes after them.", "structure": {"cell": {"a": 10.206, "b": 5.874, "c": 5.442}, "sites": [["In", "8b", 0.1619, 0.1736, 0], ["Al", "4a", 0, 0.341, 0.4976], ["N", "4a", 0, 0.3681, 0.1487], ["N", "8b", 0.1512, 0.1817, 0.601]], "relaxed_in": "r²SCAN", "starting_structure": "a calculated one from the Alexandria database"}, "values": {"host_band_gap_eV": 2.06, "stable_charges": null, "transition_levels": [{"charges": "+2/0", "above_valence_band_eV": 1.04, "below_conduction_band_eV": 1.02}], "formation_energy_with_fermi_level_at_valence_band_top_eV": {"+2": 4.68, "+1": 5.81, "0": 6.77, "-1": 9.07}, "formation_energy_with_fermi_level_in_mid_gap_eV": 6.74, "growth_for_these_energies": {"chemical_potentials_from_elements_at_0_K_eV": {"N": -0.2, "In": 0.0}, "in_equilibrium_with": ["the phases into which the crystal would decompose, in its place", "elemental In", "solid InN from the Materials Project"]}, "capture_of_a_carrier": {"charge_before": 1, "captures": "electron", "zero_phonon_line_eV": 1.1, "relaxation_energy_eV": 1.61, "mean_phonon_energy_meV": 28, "huang_rhys_factor": 56.9, "classical_barrier_to_nonradiative_capture_eV": 0.04, "emission_peak_if_radiative_eV": null, "emission_width_at_300_K_eV": null}}, "ground_state": {"method": "r²SCAN", "program": "our DFT code", "energy_above_hull_meV_per_atom": 12, "magnetic_order": "none"}, "notes_on_the_results": {"notes": ["Aligned by the mean electrostatic potential, HSE06's valence-band top lies 0.55 eV below r²SCAN's, and its conduction-band bottom 0.13 eV above r²SCAN's, whose gap is 1.38 eV with the supercell's settings. Unless it is said below, a deep level stays put while those edges move, so its depth changes by that edge's shift.", "The level (+2/0) takes more than one electron at once, but there the charge +1 lies 0.08 eV higher, so near that a negative U isn't shown. No negative state was found to be stable in the gap (though the crossing (0/−1) lies only 0.24 eV inside the conduction band).", "At a charge of +2, it has 3 N at 1.38 Å, where In had 4 N at 2.17 Å (of which 1 N is now 2.97 Å away), and lies 0.7 Å off the site, and 3 N atoms have moved 0.6 to 0.7 Å towards the defect's site. At a charge of 0, it has 1 N at 1.18 Å, where In had 4 N at 2.17 Å (of which 3 N are now 2.55 to 2.61 Å away), and lies 0.6 Å off the site.", "By these energies the crystal can't form from N₂ at 1000 K and 1 bar (−1.03 eV for N), so, of the growths that its competing phases allow, the one that needs the least of that gas is taken, whether or not it is the best. These energies put the crystal 12 meV per atom above its competing phases of other formulas, which is within the functional's error, so it is taken as level with them, which narrows the chemical potentials' range or fixes them.", "At a charge of +1 the defect can capture an electron from the conduction-band bottom, which frees 1.10 eV. The atoms then move, by 7.7 amu^½ Å in mass-weighted distance, and give 1.61 eV to phonons, which is more than that, so it gives off no light. Of that relaxation, 0.13 eV is the correction for the cell's size, mostly for the ions' polarisation beyond it. The motion and its forces are only those within the cell. By the forces that set off that motion, the phonons' mean energy is 28 meV, and so the Huang–Rhys factor is 57. The two states' parabolas cross 0.04 eV up, which is the classical barrier to capture without light. Any error in HSE06's gap passes into these energies. This capture is at the level (+1/0), 0.96 eV above the valence-band top and 1.10 eV below the conduction-band bottom. That isn't among the levels above, since the state at a charge of +1 misses being stable by 0.08 eV where it comes nearest. In that state, with one unpaired electron and 53% of the atoms' spin on one N, it has 3 N at 1.44 Å, where In had 4 N at 2.17 Å (of which 1 N is now 2.99 Å away), and lies 0.6 Å off the site. Stiff modes rule the phonons' mean energy, so the Huang–Rhys factor is a lower bound. In our tests in GaN, this method's emission peaks were 0.15 to 0.9 eV too low.", "A separate search, for the crystal's doping limits, found this defect lower, with a formation energy at the valence-band top of 4.13 eV at a charge of +3. So which charges are stable isn't settled, nor is any level or energy that this undercuts.", "These numbers aren't settled, and are only for information. The charges that came out stable are +2 and 0.", "With the Fermi level at the valence-band top, the formation energy is 12.22 eV at a charge of −2. By these runs that charge is never stable, and in a larger cell the defect may not keep it."]}, "run_times": {"this_property": ["Our DFT code, r²SCAN single point (12 atoms, 72 k-points): 8 s on 4 vCPUs (Intel Xeon Platinum 8259CL).", "Our DFT code, HSE06 single point with band energies (12 atoms, 90 k-points, bands at 1 k-point): 50 s on 16 vCPUs (AMD EPYC).", "Our DFT code, r²SCAN single point with band energies (12 atoms, 150 k-points, bands at 4 k-points): 12 s on 4 vCPUs (AMD EPYC).", "Our DFT code, r²SCAN DFPT Γ-point phonons, permittivity and Born charges with their ground state (12 atoms, 144 k-points, 576-point k-mesh for the density and further k-points of its own for the field's response): 8.1 min on 4 vCPUs (Intel Xeon 6975P-C).", "pydefect, finite-size charge corrections, 21 runs: 2 to 3 s each on 4 vCPUs, summing to 46 s.", "Its runs, timed or not, include those on the perfect crystal, and any on an element, but not those behind its hull of competing phases."]}}